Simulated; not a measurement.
{"formula": "RbTmSnBr6", "space_group": "P312", "property": "refractive index and optical absorption", "method": {"name": "r²SCAN+rVV10 by independent particles, moved to HSE06's gap, without excitons, local fields, phonons or spin–orbit coupling", "program": "our DFT code", "known_error": "We have no test with 4f electrons held in the core, and in our tests on 54 other crystals with direct gaps over 1.2 eV, it missed the refractive index measured below the gap by 3% on average."}, "notes": ["The 4f electrons of Tm are held in the core, so every transition from or to them is missing, and the real crystal can absorb light below these onsets.", "The onsets rest on HSE06's gap, which is too narrow in such halides, and leave out excitons, which lower a real edge and so take back part of that error. In our tests on five, that gap lay from 1.5 eV under the measured edge of absorption to 0.3 above it.", "Coordinates of k are in the reciprocal axes of the conventional cell.", "The remaining notes are on the crystal's structure and ground state.", "Tm is calculated as trivalent, with its 4f electrons held in the core, so their moment and levels are left out. Its PAW file is pslibrary's, regenerated with an added f projector that was set by agreement with VASP.", "Tm's empty 4f level may really lie below the conduction band, and narrow the gap.", "The gap in r²SCAN+rVV10 is usually too narrow, unless a real 4f level lies inside it.", "With spin–orbit coupling a gap in r²SCAN+rVV10 is usually too narrow, so it needn't be nearer the real one than the gap without.", "The ground state's values with spin–orbit coupling are our DFT code's without it, plus the changes that VASP finds in r²SCAN, since our DFT code can't add it with our PAW files that hold 4f electrons in the core."], "caution": "Some of these results are doubtful; see the notes after them.", "values": {"refractive_index_at_long_wavelengths": 1.9, "electronic_permittivity": 3.61, "refractive_index_at_589_nm": 1.97, "refractive_index_at_589_nm_by_polarisation": {"across c": 2.0, "along c": 1.92}, "birefringence_at_long_wavelengths": 0.06, "birefringence_at_589_nm": 0.075, "abbe_number": 17, "onset_of_direct_absorption_at_1_per_μm_eV": 4.26, "onset_above_band_gap_eV": 0.0, "onset_of_direct_absorption_at_10_per_μm_eV": 4.37, "direct_absorption_at_589_nm_per_μm": 0, "efficiency_of_an_ideal_solar_cell_0.5_μm_thick_by_direct_absorption_percent": 0.0}, "structure": {"cell": {"a": 7.476, "c": 6.995}, "sites": [["Rb", "1a", 0, 0, 0], ["Tm", "1d", "1/3", "2/3", 0.5], ["Sn", "1f", "2/3", "1/3", 0.5], ["Br", "6l", 0.0214, 0.3838, 0.2689]], "relaxed_in": "r²SCAN+rVV10", "starting_structure": "a calculated one from the Alexandria database"}, "ground_state": {"method": "r²SCAN+rVV10", "program": "our DFT code", "energy_above_hull_meV_per_atom": 31, "magnetic_order_without_4f_moments": "none"}, "notes_on_the_results": {"notes": ["Every transition is moved up by 0.51 eV, which makes the least direct gap 4.26 eV, as in HSE06. That is also its band gap.", "The transition across r²SCAN+rVV10's least direct gap, at a point near k = (0.67, −0.33, 0.22), is allowed: its Kane energy 2|p|²/m is 2.23 eV, as a mean over polarisations (3.3 across c and 0.00 along c).", "Some polarisation reaches 1 per μm at 4.26 eV, and at 4.38 eV all of them do, a spread of 0.12 eV. By axis, it is first reached at 4.26 eV across c and 4.38 eV along c.", "Up to 11 eV, the mean ε₂, smoothed by 0.1 eV, has peaks of 8.6 at 4.7 eV, 5.3 at 6.0 eV, 5.4 at 6.8 eV and 3.2 at 9.4 eV.", "Spin–orbit coupling, which is left out, narrows the least direct gap by an estimated 0.25 eV, and may move the onsets by as much.", "The remaining notes are on the crystal's structure and ground state.", "The ground state's band edges weren't searched for again with spin–orbit coupling, so its gap with that may be too wide."]}, "run_times": {"this_property": ["Our DFT code, HSE06 single point with band energies (9 atoms, 3×3×3 k-mesh, bands at 5 k-points): 79 s on 16 vCPUs (Intel Xeon).", "Our DFT code, r²SCAN+rVV10 single point with independent-particle optics (9 atoms, 4×4×4 k-mesh, 101 bands, k·p interpolation between the k-points): 67 s on 4 vCPUs (Intel Xeon).", "Our DFT code, r²SCAN+rVV10 single point with independent-particle optics (9 atoms, 4×4×4 k-mesh, 1 k-point for the optics, 32 empty bands): 45 s on 4 vCPUs (Intel Xeon).", "Together these used 29 vCPU-minutes."]}}